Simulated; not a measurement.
{"formula": "CdBeSe2", "space_group": "I-42d", "property": "piezoelectric response", "method": {"name": "r²SCAN, from the Berry phases and stresses of strained cells, the Born charges and the vibrations at Γ, at 0 K", "program": "dft", "known_error": "In our tests of r²SCAN on three crystals like wurtzite, d₃₃ was 2 to 20% from the measured one, and a soft crystal's coefficients, or those whose electrons' and atoms' parts largely cancel, can be much further off."}, "notes": ["The coefficients are the independent ones of one domain, in Voigt's notation, with x along a and y in the plane of a and b. e is for a held strain, and d for a free crystal.", "The remaining notes are on the crystal's structure and ground state.", "The gap in r²SCAN is typically 20 to 30% too narrow, by our tests."], "caution": "Some of these results are doubtful; see the notes after them.", "structure": {"cell": {"a": 5.731, "c": 10.8}, "sites": [["Cd", "4a", 0, 0, 0], ["Be", "4b", 0, 0, 0.5], ["Se", "8d", 0.3088, 0.25, 0.125]], "relaxed_in": "r²SCAN", "starting_structure": "a calculated one from the Alexandria database"}, "values": {"largest_longitudinal_e_C_per_m2": 0.09, "largest_longitudinal_d_pC_per_N": 1.1, "largest_shear_d_pC_per_N": 2.2, "size_of_hydrostatic_d_pC_per_N": 0.0, "largest_longitudinal_g_mV_m_per_N": 13.0, "largest_thickness_coupling_k2_percent": 0.1, "largest_shear_thickness_coupling_k2_percent": 0.2, "largest_clamped_film_e31f_C_per_m2": 0.09, "largest_harvesting_figure_GPa": 0.1, "e_C_per_m2": {"e14": 0.09, "e36": 0.05}, "d_pC_per_N": {"d14": 2.2, "d36": 1.3}, "elastic_constants_GPa": {"C11": 97.0, "C12": 52.0, "C13": 50.8, "C33": 78.9, "C44": 39.5, "C66": 39.3}}, "ground_state": {"method": "r²SCAN", "program": "dft", "energy_above_hull_meV_per_atom": 29, "magnetic_order": "none"}, "notes_on_the_results": {"notes": ["The longitudinal e is largest in size along (x, y, z) = (0.58, 0.58, 0.58), at +0.09 C/m². Of that, −0.73 comes from the electrons with the atoms held, and +0.82 from the atoms' shifts.", "A plate's most nearly longitudinal thickness vibration has a coupling k² of up to 0.1%, with the plate's normal along (x, y, z) = (0.57, 0.57, 0.59). Along it, the static permittivity with the cell held is 9.5, and the stiffness against stretching is 117 GPa. A shear thickness vibration's k² is up to 0.2%, with the normal along the lattice's [110]. Its motion is along (x, y, z) = (0.00, 0.00, 1.00), with an e of 0.09 C/m² in size and a stiffness at zero field of 39.5 GPa. The static permittivity along that normal is 9.5.", "In a film that its substrate holds in the plane, the transverse coefficient e₃₁,f, which is the charge on its faces for a stretch in the plane, is up to 0.09 C/m² in size, with the film's normal along a. With that normal, e₃₁,f is −0.09 C/m² for a stretch along (x, y, z) = (0.00, 0.71, −0.71), against +0.09 for one across that. Of the −0.09, +0.61 comes from the electrons with the atoms held, and −0.70 from the atoms' shifts. The harvesting figure e₃₁,f²/ε is up to 0.1 GPa, with the normal along a, where the film's relative permittivity is 9.5.", "In size, the largest longitudinal d is 1.1 pC/N, along (x, y, z) = (0.58, 0.58, 0.58). The largest voltage coefficient g of a plate with electrodes on its faces, which is d over the free crystal's permittivity, both along its normal, is 13.0 mV m/N, along (x, y, z) = (0.58, 0.58, 0.58). The largest shear coefficient of any cut is 2.2 pC/N in size, with the field along a, and the shear in the plane normal to the field. The crystal isn't polar, so an equal pressure on all sides gives no polarisation.", "No total e here reaches 0.1 C/m², and two programs' values can differ by 0.02 C/m², so e and the figures that follow from it are rough."]}, "run_times": {"this_property": ["r²SCAN DFPT Γ-point phonons, permittivity and Born charges with their ground state (8 atoms, 5×5×5 k-mesh, further k-points of its own for the field's response): 42 s on 16 vCPUs (AMD EPYC).", "r²SCAN single point with Berry-phase polarisation, 5 runs (8 atoms, 5×5×5 k-mesh): 27 to 36 s each on 4 vCPUs (AMD EPYC), summing to 2.8 min.", "Together these used 22 vCPU-minutes."]}}